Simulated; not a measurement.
{"formula": "Hf3SnO8", "space_group": "P2", "property": "point defect", "of": {"defect": "Al on Hf's site", "site": ["Hf", "1c", 0.5, 0.4998, 0]}, "method": {"name": "r²SCAN supercell at one k-point, searched from several starting structures in PBEsol, relaxed in VASP, given its energies by single points in our DFT code, corrected for its size, and set against HSE06's band edges", "program": "VASP 6.6.1 for the supercells' structures, with our DFT code for their energies, our DFT code for the band edges and the permittivity, and pydefect 0.10.1 for the correction", "known_error": "Twenty-four acceptors' levels were 0.26 eV from measured ones on average, and mostly too deep, and localised holes were up to 0.8 eV too deep; formation energies were 0.5 eV off for Schottky and Frenkel pairs, nearly all in halides, and a like calculation of neutral oxygen vacancies was 0.8 eV off. All those tests but the oxygen vacancies' had VASP's energies for the supercells, and not our DFT code's. The cells weren't relaxed again in our DFT code, which would usually change the energies only slightly. A capture's relaxation and emission peak are more sensitive to that."}, "notes": ["The remaining notes are on the crystal's structure and ground state.", "The gap in r²SCAN is typically 20 to 30% too narrow, by our tests."], "caution": "Some of these results are doubtful; see the notes after them.", "structure": {"cell": {"a": 4.882, "b": 5.728, "c": 5.217, "beta": 90.51}, "sites": [["Hf", "1a", 0, 0, 0], ["Hf", "1b", 0, 0.6424, 0.5], ["Hf", "1c", 0.5, 0.4998, 0], ["Sn", "1d", 0.5, 0.1474, 0.5], ["O", "2e", 0.2208, 0.7115, 0.83], ["O", "2e", 0.231, 0.9239, 0.329], ["O", "2e", 0.2729, 0.4225, 0.3251], ["O", "2e", 0.2752, 0.2105, 0.8249]], "relaxed_in": "r²SCAN", "starting_structure": "a calculated one from the Materials Project"}, "values": {"host_band_gap_eV": 5.51, "stable_charges": null, "transition_levels": [{"charges": "+2/+1", "above_valence_band_eV": null, "below_conduction_band_eV": null}, {"charges": "+1/0", "above_valence_band_eV": null, "below_conduction_band_eV": null}, {"charges": "0/-1", "above_valence_band_eV": 1.49, "below_conduction_band_eV": 4.02, "kind": "hole localised at the defect"}], "formation_energy_with_fermi_level_at_valence_band_top_eV": {"+2": null, "+1": null, "0": 2.03, "-1": 3.52}, "formation_energy_with_fermi_level_in_mid_gap_eV": 0.77, "growth_for_these_energies": {"favours_the_defect": "most", "chemical_potentials_from_elements_at_0_K_eV": {"Al": -6.62, "Hf": -9.21}, "in_equilibrium_with": ["the phases into which the crystal would decompose, in its place", "O₂ gas at 1000 K and 1 bar", "solid HfO₂ from the Materials Project", "solid Al₂O₃ from the Materials Project"]}, "unpaired_electrons": {"+2": null, "+1": 0, "0": 1, "-1": 0}, "capture_of_a_carrier": {"charge_before": 0, "captures": "electron", "zero_phonon_line_eV": 4.02, "relaxation_energy_eV": 1.41, "mean_phonon_energy_meV": 51, "huang_rhys_factor": 27.8, "classical_barrier_to_nonradiative_capture_eV": 1.21, "emission_peak_if_radiative_eV": 2.61, "emission_width_at_300_K_eV": 0.73}}, "ground_state": {"method": "r²SCAN", "program": "our DFT code", "energy_above_hull_meV_per_atom": 34, "magnetic_order": "none"}, "notes_on_the_results": {"notes": ["Charges from +3 to −1 were calculated, in a supercell of 96 atoms whose images lie 11.3 Å apart. There, at one mean-value k-point, away from Γ, VASP relaxed 19 defect structures with PBEsol, and then, with r²SCAN, the best at each charge that the defect held. A relaxation stops, often at its first step in the second functional, once it is predicted to gain under 4 meV more in the first or 8 meV in the second, and that gain is counted. One that runs out of steps may have up to 50 meV left. The size correction (after Kumagai and Oba) uses a static permittivity of 17 to 21 by axis. Of three sites it is on the one that is lowest at a charge of −1, by 0.03 and 0.14 eV in PBEsol. Its other charges were started only there, and on another site its levels may differ.", "Aligned by the mean electrostatic potential, HSE06's valence-band top lies 0.75 eV below r²SCAN's, and its conduction-band bottom 0.34 eV above r²SCAN's, whose gap is 4.41 eV with the supercell's settings. These values leave out spin–orbit coupling, which hardly changes the ground state's gap. Unless it is said below, a deep level stays put while those edges move, so its depth changes by that edge's shift.", "The formation energies and levels are from single points in our DFT code with r²SCAN, at the same k-point, on the structures that VASP relaxed: the perfect cell's and the defect's at charges of +3, +2, +1, 0 and −1, and also as the trapped hole distorts it. The elements' energies are our DFT code's too, as the chemical potentials are. The structures, the spins, the orbitals that decide which states count and the relaxation that follows a capture are VASP's. So are r²SCAN's own gap and band edges above, and the energy by which the perfect crystal traps a carrier, which therefore compares only roughly with the energies here.", "At the level (0/−1) the hole is localised on a single O (one with 1 Al and 2 Hf neighbours). Its energy is taken from the orbital that it empties, in the distorted cell with that orbital filled, since r²SCAN would spread it out, and moves with the valence-band top from r²SCAN to HSE06.", "At a charge of −1, it has 6 O at 1.96 to 2.05 Å, where Hf had 6 O at 2.02 to 2.18 Å. At a charge of +2, with one unpaired electron and 76% of the atoms' spin on two O, it has 6 O at 1.77 to 2.38 Å, where Hf had 6 O at 2.02 to 2.18 Å, and lies 0.5 Å off the site, and one O atom has moved 1.3 Å off its site, and two O have formed a bond of 1.46 Å. At a charge of 0 the defect has the localised hole. 82% of its orbital is on one O. The O's bond to Al, of 1.96 Å, lengthens by 0.05 Å, and its 2 bonds to Hf, of 2.05 to 2.15 Å, lengthen by between 0.21 and 0.24 Å.", "These energies put the crystal 34 meV per atom above its competing phases of other formulas, so it is taken as level with them, which narrows the chemical potentials' range or fixes them.", "At a charge of 0 the defect can capture an electron from the conduction-band bottom, which frees 4.02 eV. The atoms then move, by 3.6 amu^½ Å in mass-weighted distance, and give 1.41 eV to phonons, so the emission peaks at 2.61 eV. Of that relaxation, 0.32 eV is the correction for the cell's size, mostly for the ions' polarisation beyond it. The motion and its forces are only those within the cell. By the forces that set off that motion, the phonons' mean energy is 51 meV, and so the Huang–Rhys factor is 28. That makes the band 0.63 eV wide at half its height in the cold, and 0.73 eV at 300 K. The two states' parabolas cross 1.2 eV up, which is the classical barrier to capture without light. Any error in HSE06's gap passes into these energies. Stiff modes rule the phonons' mean energy, so the Huang–Rhys factor is a lower bound. The electron is taken from its band's edge, though by this method it first traps itself in this crystal, by 0.54 eV, which would lower the zero-phonon line by as much. In our tests in GaN, this method's emission peaks were 0.15 to 0.9 eV too low.", "The closed shell at a charge of +1 came out unstable beside a stable open one, from whose structure it wasn't started. So a lower form or spin of it may have been missed, and its energy and levels aren't settled. By this method a hole also traps itself in the perfect crystal, by 0.74 eV, so no more than the rest of its depth binds it to the defect.", "These numbers aren't settled, and are only for information. With the Fermi level at the valence-band top, the formation energy came out at 1.53 eV at a charge of +1.", "O₂ is taken as no richer than at 1000 K and 1 bar, and all else is at 0 K. With the Fermi level less than 1.98 eV below the conduction-band bottom its energy is below zero, so it would form until it had pushed the Fermi level back.", "Its structure at a charge of +1 isn't described here, and may differ by bonds that are broken or made. Only the nearest neighbours are listed, so longer bonds may be left out. HSE06 often makes so wide a gap too narrow, by a few tenths of an eV or, in the widest, by over 2 eV, so levels may lie further from one edge or both than is given, and one just inside the true gap may be missed. The edges' error also passes into the formation energies of charged states, and of those with a shallow or localised carrier.", "With two or more holes, this defect may have a lower structure than the search found, since two O atoms can then bond, and not every pair was tried. So the values that this is likeliest to change aren't given, and the others are for the structures that were found."]}, "run_times": {"this_property": ["Our DFT code, r²SCAN single point, 8 runs: from 16 s (12 atoms, 72 k-points) to 4.7 min (96 atoms, 1 k-point, spin-polarised) on 4 vCPUs (Intel Xeon), summing to 21 min.", "Our DFT code, HSE06 single point with band energies (12 atoms, 36 k-points, bands at 2 k-points): 48 s on 16 vCPUs (AMD EPYC).", "Our DFT code, r²SCAN single point with band energies, 2 runs (12 atoms, 128 k-points): 18 s (bands at 4 k-points) and 37 s (bands at 18 k-points) on 4 vCPUs (Intel Xeon).", "Our DFT code, r²SCAN DFPT Γ-point phonons, permittivity and Born charges with their ground state (12 atoms, 72 k-points, further k-points of its own for the field's response): 28 s on 16 vCPUs (AMD EPYC).", "pydefect, finite-size charge corrections, 30 runs: 2 s each on 4 vCPUs, summing to 60 s.", "Its runs, timed or not, include those on the perfect crystal, and any on an element, but not those behind its hull of competing phases."]}}